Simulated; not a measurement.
{"formula": "Sc4Ni3", "space_group": "C2/m", "property": "optical response and colour of a metal", "method": {"name": "r²SCAN", "program": "dft", "known_error": "In our tests on 21 metals, its reflectance near 633 nm missed the measured one by 4 percentage points in the median, but by 19 to 28 in copper, TiN and AuAl₂, and in an earlier test by 38 in VN."}, "notes": ["The spectrum is that of independent particles, without local fields or spin–orbit coupling. The free electrons' damping isn't calculated, but taken as 0.1 eV. The transitions between bands are smeared by 0.1 eV, and their lifetimes, which would smooth peaks and dips, are left out.", "A reflectance is a flat surface's at normal incidence, and the colour is that of its mirror reflection in daylight. They and ε are means over polarisations. The film is free-standing and has that mean ε, and the sunlight is AM1.5G. The sphere is far smaller than the wavelength, and a value for a range is a mean over photon energy. The dip is the lowest clear local minimum from 390 to 750 nm, and its place is only rough.", "The lowest plasmon is taken as the first energy at which ε₁ rises through zero with an ε₂ under 2, or under 5 if that zero is sharp. The strongest peak of energy loss can lie far higher. Over 8 eV ε₁ often grazes zero, so the plasmon can be many eV wide, and another zero could have counted. Its energy hasn't been tested against measurement."], "structure": {"cell": {"a": 12.579, "b": 4.223, "c": 5.025, "beta": 105.94}, "sites": [["Sc", "4i", 0.1577, 0, 0.7908], ["Sc", "4i", 0.4047, 0, 0.7269], ["Ni", "2a", 0, 0, 0], ["Ni", "4i", 0.2237, 0, 0.3302]], "relaxed_in": "r²SCAN", "starting_structure": "a calculated one from the Alexandria database"}, "values": {"unscreened_plasma_energy_of_free_electrons_eV": 3.28, "least_unscreened_plasma_energy_over_polarisations_eV": 2.95, "polarisation_of_plasmon_and_onset": "in the direction in which the crystal conducts best", "lowest_plasmon_eV": 13.18, "interband_onset_eV": null, "reflectance_percent": {"450 nm": 44, "550 nm": 49, "633 nm": 49, "650 nm": 49}, "permittivity_at_633_nm": {"ε1": 0.17, "ε2": 16}, "dip_in_reflectance": {"wavelength_nm": 450, "reflectance_percent": 44}, "interband_ε2": {"0.5 eV": 56, "0.75 eV": 45, "1 eV": 31, "1.25 eV": 24, "1.5 eV": 19, "2 eV": 16, "3 eV": 13, "5 eV": 6.4}, "colour_CIELAB": {"L*": 75, "a*": -1, "b*": 5, "C*": 5}, "sunlight_absorbed_by_an_opaque_piece_percent": 45, "daylight_through_a_10_nm_film_percent": 30, "width_of_hyperbolic_range_eV": 0.0, "absorption_of_a_small_sphere_in_water_um2_per_um3": {"400 to 700 nm": 17, "700 to 1350 nm": 6.8}, "mean_interband_ε2_from_800_to_2500_nm": 33}, "ground_state": {"method": "r²SCAN", "program": "dft", "energy_above_hull_meV_per_atom": 83, "magnetic_order": "none"}, "notes_on_the_results": {"notes": ["The free electrons' plasma energy is 3.28 eV (3.5 at 30° from a, 3.3 along b and 3.0 at 14° from c). The plasmon is given for light polarised in the direction in which the crystal conducts best. That polarisation's ε₁ first rises through zero at 2.74 eV, but with an ε₂ of 11 that is too damped to count as a plasmon. The lowest zero that is sharp, or has little loss, is the plasmon at 13.18 eV.", "For light polarised in the direction in which the crystal conducts best, the ε₂ of the transitions between bands is already over 1 at 0.3 eV, the lowest energy that is looked at, so no onset is given. A clear window, in which it stays under 1 just above the plasmon, is looked for only where the plasmon lies under 5 eV.", "At 633 nm, by axis, ε is −2.0 + 18i at 29° from a, 0.16 + 18i at 45° from c and 2.4 + 11i along b. Depending on the polarisation, the reflectance runs from 41 to 54%, a contrast of 13 points.", "The absorption of a small sphere of it in water has no strong, clear peak between 0.5 and 5 eV, but rises to 82 μm² per μm³ by 5 eV. The sphere's plasmon needs ε₁ near −3.5 and a small ε₂.", "From 1.79 eV to 2.77 eV, ε₁ is negative for one polarisation and positive for another, and that is the widest of several such stretches. But to count as hyperbolic it has to be larger in size than ε₂ in both, and no such range is 0.05 eV wide. Within that stretch it comes nearest at 2.20 eV, where ε is −3.4 + 16i at 17° from c and 3.4 + 13i along b."]}, "run_times": {"this_property": ["r²SCAN single point with independent-particle optics (7 atoms, 480 k-points, 240-point k-mesh for the optics, 123 bands, k·p interpolation between the k-points): 2.3 min on 4 vCPUs (Intel Xeon)."]}}